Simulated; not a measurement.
{"formula": "Rh2SbTe3", "space_group": "Pm", "property": "relaxed structure and formation energy", "method": {"name": "r²SCAN", "program": "dft", "known_error": "On compounds other than oxides and halides in our tests, it missed measured formation enthalpies by 0.06 eV per atom and volumes by 1.6% on average. Its competing phases and elements may have used any of our builds. Put on one zero, their energies agreed within 0.13 meV per atom in nine of ten, but about one magnetic run in fifty ended in another state."}, "notes": ["A learned potential took the relaxation's first steps, and DFT finished it. No distortion of lower symmetry was looked for, except any that an order of spins or orbitals brings, so the crystal may be unstable against one.", "The values with spin–orbit coupling rest on a further run, with no atom moved. All the others leave it out.", "The hull is built from a list of measured and predicted phases of these elements, in the same method. Most of those were relaxed by a learned potential and then loosely by DFT, which in a few left the potential's cell as it was.", "In our tests the cohesive energies of 22 transition metals missed by 0.4 eV per atom on average, and a compound carries its elements' errors in proportion.", "The states at the Fermi level are averaged over about 0.1 eV.", "A label such as Rh1 counts that element's sites, in the structure's order.", "The formation energy is relative to fcc Rh, rhombohedral Sb and trigonal Te.", "Our list of phases has no other structure of this formula, so none was compared."], "values": {"formation_energy_eV_per_atom": -0.491, "energy_above_hull_meV_per_atom": 22, "cohesive_energy_eV_per_atom": 3.86, "band_gap_eV": 0.0, "states_at_fermi_level_per_eV_per_atom": 0.46, "unenhanced_sommerfeld_coefficient_mJ_per_K2_per_mol_of_atoms": 1.07, "density_g_per_cm3": 8.31, "volume_Å3_per_atom": 23.66, "magnetic_order": "none", "formation_energy_with_spin_orbit_eV_per_atom": -0.482, "band_gap_with_spin_orbit_eV": 0.0, "states_at_fermi_level_with_spin_orbit_per_eV_per_atom": 0.47, "dimensions_of_bonding": 3, "is_polar": true, "nearest_neighbours_Å": {"Rh–Te": 2.64, "Rh–Sb": 2.65}, "neighbours": {"Rh1": "1 Sb at 2.65 Å and 5 Te at 2.68 Å", "Rh2": "4 Te (2 at 2.64 and 2 at 2.71 Å) and 2 Sb at 2.66 Å [RhTe₄, with angles of 89, 91, 97 and 179°]", "Sb": "3 Rh (1 at 2.65 and 2 at 2.66 Å) and 1 Te at 2.88 Å [1 more Te at 3.50 Å]", "Te1": "3 Rh (1 at 2.68 and 2 at 2.71 Å) and 1 Sb at 2.88 Å", "Te2": "3 Rh (1 at 2.64 and 2 at 2.68 Å) and 1 Te at 2.95 Å", "Te3": "3 Rh (1 at 2.64 and 2 at 2.68 Å) and 1 Te at 2.95 Å"}, "lowest_mixture_of_other_formulas": [{"formula": "RhTe2", "space_group": "C2/m", "share_of_atoms": 0.5, "formation_energy_eV_per_atom": -0.469, "structure_is_by_analogy": true}, {"formula": "RhSbTe", "space_group": "P2_1/c", "share_of_atoms": 0.5, "formation_energy_eV_per_atom": -0.557, "structure_is_from": "Alexandria"}], "energy_above_that_mixture_meV_per_atom": 22}, "structure": {"cell": {"a": 5.407, "b": 4.073, "c": 6.448, "beta": 90.41}, "sites": [["Rh", "1a", 0, 0, 0], ["Rh", "1b", 0.495, 0.5, 0.5033], ["Sb", "1a", 0.2223, 0, 0.6351], ["Te", "1a", 0.787, 0, 0.3741], ["Te", "1b", 0.2788, 0.5, 0.1352], ["Te", "1b", 0.7192, 0.5, 0.8682]], "relaxed_in": "r²SCAN", "before_relaxation": {"source": "a guess, made by putting other elements into another crystal's structure, and relaxing or resizing it with learned potentials", "space_group": "Pm", "cell": {"a": 5.388, "b": 4.048, "c": 6.461, "beta": 91.08}, "sites": [["Rh", "1a", 0, 0, 0], ["Rh", "1b", 0.4934, 0.5, 0.5035], ["Sb", "1a", 0.2184, 0, 0.6357], ["Te", "1a", 0.785, 0, 0.3732], ["Te", "1b", 0.279, 0.5, 0.1353], ["Te", "1b", 0.7165, 0.5, 0.8678]]}}, "notes_on_the_results": {"notes": ["Through its 5 Te, Rh1 shares edges with 2 Rh, and corners with 6 Rh (Rh–Te–Rh 122 to 123°). Through its 4 Te, Rh2 shares corners with 8 Rh (Rh–Te–Rh 97 to 123°). That count leaves out Sb.", "The RhTe₂ in the mixture lies 37 meV per atom below a measured form, which is in space group Pa-3 (COD 4124648).", "The relaxed crystal is itself among the listed phases, one built by analogy with a form of Co₂SbTe₃.", "No lower state came from starting with parallel or opposed spins."]}, "run_times": {"relaxation_and_ground_state": ["The learned potential PET-MAD, first guess at the structure, which DFT may not use (6 atoms): 15 s on 4 vCPUs (AMD EPYC).", "r²SCAN single point, 9 runs (6 atoms): from 13 s (252 k-points, light settings) to 30 s (630 k-points) on 4 vCPUs (AMD EPYC), summing to 3.3 min.", "r²SCAN single point, 4 runs (12 atoms, spin-polarised, light settings): from 12 s (120 k-points) to 17 s (147 k-points) on 16 vCPUs (AMD EPYC), summing to 55 s.", "r²SCAN relaxation (6 atoms, 280 k-points, 7 steps): 17 s on 16 vCPUs (AMD EPYC).", "r²SCAN single point with band energies (6 atoms, 300 k-points, bands at 411 k-points): 15 s on 16 vCPUs (AMD EPYC).", "r²SCAN single point with density of states (6 atoms, 144 k-points, 1,152-point k-mesh for the density of states): 13 s on 16 vCPUs (AMD EPYC).", "r²SCAN+SOC single point with density of states (6 atoms, 144 k-points, 1,152-point k-mesh for the density of states): 47 s on 16 vCPUs (AMD EPYC).", "Together these used 53 vCPU-minutes."]}}